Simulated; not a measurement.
{"formula": "Te2Se", "space_group": "Pnnm", "property": "refractive index and optical absorption", "method": {"name": "r²SCAN with spin–orbit coupling, by independent particles, with the shift that would give HSE06's gap without the coupling, and without excitons, local fields or phonons", "program": "dft", "known_error": "In our tests it missed 15 measured gaps of compounds of Tl, Pb or Bi by 0.4 eV on average, mostly too low, and eight refractive indices were 4% too high."}, "notes": ["Each transition is smeared by 0.1 eV, which limits how well an onset is placed.", "The remaining notes are on the crystal's structure and ground state.", "The ground state's two gaps alone don't show whether spin–orbit coupling has inverted the bands.", "With spin–orbit coupling a gap in r²SCAN+rVV10 is usually too narrow, unless the bands are inverted, so it needn't be nearer the real one than the gap without."], "caution": "Some of these results are doubtful; see the notes after them.", "values": {"refractive_index_at_long_wavelengths": 4.76, "electronic_permittivity": 22.7, "refractive_index_at_589_nm": 4.0, "refractive_index_at_589_nm_by_polarisation": {"along a": 5.03, "along b": 4.01, "along c": 3.6}, "birefringence_at_long_wavelengths": 2.159, "birefringence_at_589_nm": 1.43, "abbe_number": null, "onset_of_direct_absorption_at_1_per_μm_eV": 0.89, "onset_above_band_gap_eV": 0.51, "onset_of_direct_absorption_at_10_per_μm_eV": 1.22, "direct_absorption_at_589_nm_per_μm": 66, "efficiency_of_an_ideal_solar_cell_0.5_μm_thick_by_direct_absorption_percent": 7.2}, "structure": {"cell": {"a": 5.036, "b": 9.794, "c": 3.962}, "sites": [["Te", "4g", 0.1618, 0.3868, 0], ["Se", "2a", 0, 0, 0]], "relaxed_in": "r²SCAN+rVV10", "starting_structure": "a calculated one from the Alexandria database"}, "ground_state": {"method": "r²SCAN+rVV10", "program": "dft", "energy_above_hull_meV_per_atom": 112, "magnetic_order": "none"}, "notes_on_the_results": {"notes": ["Every transition is moved up by 0.24 eV, which without the coupling would make the least direct gap 0.61 eV, as in HSE06. The coupling narrows r²SCAN's least direct gap by 0.19 eV, to 0.18 eV, which the shift makes 0.42 eV. It narrows r²SCAN's band gap by 0.16 eV, and the same change turns the 0.55 eV in HSE06 into 0.38 eV.", "Direct absorption that is under 1 per μm, but can still matter in a thick piece, begins at the least direct gap of 0.42 eV.", "The polarisations' onsets lie close together: their spread, from where one reaches 1 per μm to where all do, is 0.07 eV.", "Up to 7 eV, the mean ε₂, smoothed by 0.1 eV, has a peak of 39 at 1.7 eV.", "Light of 589 nm lies above the direct gap, so the index there is the real part of a complex one, which we haven't tested and which can change fast with the wavelength. The mean index doesn't rise from 656 nm to 486, where it is 4.36 and 3.70, so it has no Abbe number.", "Sunlight (AM1.5G) offers 67.1 mA/cm² above the band gap of 0.38 eV, of which a film 500 nm thick on a mirror, with no reflection at its front, absorbs 56.2. With only the radiative loss of a perfect absorber with that gap, a film's efficiency would be 7.2%. That is as uncertain as the absorption near the edge.", "Without the coupling, by the same functional and shift, absorption would reach 1 per μm at 1.06 eV, which is 0.51 eV above its band gap of 0.55 eV; the spread between polarisations would be 0.32 eV; at 589 nm the absorption would be 66 per μm and the index 3.85; a film's efficiency would be 12.0%.", "Local fields would lower the index and the absorption most for light polarised perpendicular to its layers. In our tests on four layered semiconductors, that index less the one within the layers was 0.2 to 0.6 too high, so a large birefringence may be half the real one, and a small one many times too small or of the wrong sign. The shift exceeds the unshifted direct gap with the coupling, so the strength of the absorption near the edge is uncertain.", "The onsets share the error of HSE06's gap. In our tests on 27 semiconductors to which it gave under 1 eV, HSE06 missed the measured gap by 0.2 eV on average.", "The remaining notes are on the crystal's structure and ground state.", "The crystal lies 112 meV per atom above another structure of this formula, one from our own calculations in space group C2, whose strongest bonds, judged by their lengths, form chains.", "In r²SCAN+rVV10, a gap as narrow as this crystal's is often half the real one, or less."]}, "run_times": {"this_property": ["r²SCAN single point, 2 runs (6 atoms): 6 s (48 k-points) and 9 s (210 k-points) on 4 vCPUs (AMD EPYC).", "r²SCAN single point with band energies, 3 runs (6 atoms, 126 k-points): from 7 s (bands at 14 k-points) to 13 s (bands at 131 k-points) on 4 vCPUs (AMD EPYC), summing to 29 s.", "HSE06 single point with band energies (6 atoms, 108 k-points, bands at 9 k-points): 26 s on 16 vCPUs (AMD EPYC).", "r²SCAN+SOC single point with band energies (6 atoms, 80 k-points, with a search for the band edges over many further k-points): 8 s on 16 vCPUs (AMD EPYC).", "r²SCAN+SOC ground state and band symmetries (6 atoms, 192 k-points): 39 s on 16 vCPUs (AMD EPYC).", "r²SCAN+SOC single point with independent-particle optics (6 atoms, 216 k-points, 5,832-point k-mesh for the optics, 166 bands): 6.8 min on 16 vCPUs (AMD EPYC).", "r²SCAN single point with independent-particle optics (6 atoms, 216 k-points, 5,832-point k-mesh for the optics, 83 bands): 51 s on 16 vCPUs (AMD EPYC).", "r²SCAN single point with independent-particle optics (6 atoms, 168 k-points, 84-point k-mesh for the optics, 83 bands, k·p interpolation between the k-points): 37 s on 4 vCPUs (AMD EPYC).", "Together these used 2.4 vCPU-hours."]}}